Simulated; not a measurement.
{"formula": "Na2SrGeS4", "space_group": "R3c", "property": "relaxed structure and ground state", "method": {"name": "rev-vdW-DF2", "program": "VASP 6.6.1", "in_general": "The crystal is relaxed with density functional theory in VASP, a plane-wave PAW code, using rev-vdW-DF2, a nonlocal van der Waals functional, with spin. DFT starts from a learned potential's guess (PET-MAD or PET-OMat) where that lies near the starting structure, and from the starting structure too where the guess goes far. A few collinear magnetic orders are tried wherever a moment survives, and the relaxation keeps the starting symmetry unless such an order lowers it. All this is at 0 K, for perfectly ordered crystals, without zero-point energy, spin–orbit coupling or a Hubbard U. VASP gives the energies, forces and stresses, and our own optimiser moves the atoms and the cell, with the stress corrected for the finite cutoff."}, "structure": {"cell": {"a": 23.559, "c": 6.941}, "sites": [["Na", "18b", 0.0061, 0.4643, 0], ["Na", "18b", 0.0679, 0.3576, 0.8129], ["Sr", "18b", 0.1446, 0.0095, 0.2734], ["Ge", "18b", -0.0002, 0.1896, 0.7758], ["S", "18b", 0.0021, 0.2537, 0.5297], ["S", "18b", 0.0075, 0.1035, 0.678], ["S", "18b", 0.0755, 0.2523, 0.9915], ["S", "18b", 0.1867, 0.4265, 0.6123]], "relaxed_in": "rev-vdW-DF2", "starting_structure": "a measured one from the Crystallography Open Database", "before_relaxation": {"space_group": "R3c", "cell": {"a": 23.543, "c": 6.946}, "sites": [["Na", "18b", 0.0043, 0.465, 0], ["Na", "18b", 0.0636, 0.3544, 0.8247], ["Sr", "18b", 0.1475, 0.0087, 0.2852], ["Ge", "18b", 0.0008, 0.1892, 0.7867], ["S", "18b", 0.0023, 0.2504, 0.5418], ["S", "18b", 0.0067, 0.1022, 0.6912], ["S", "18b", 0.0779, 0.2486, 0.9951], ["S", "18b", 0.1849, 0.4273, 0.6203]]}}, "values": {"volume_Å3_per_atom": 23.17, "density_g_per_cm3": 3.0, "formation_energy_eV_per_atom": -1.258, "band_gap_eV": 2.49, "least_direct_gap_eV": 2.49, "magnetic_order": "none"}, "measured": ["Measured at an unlisted temperature: a = 23.543 Å and c = 6.946 Å (Wu et al., Chemical Science, 2019; COD 1550650). The relaxed volume is 0.1% larger. In the measured cell, the relaxed fractional coordinates put every atom within 0.14 Å of its measured place. One Na atom's 2 nearest Na in the measured crystal lie at a mean of 3.26 Å, and in the relaxed one the same atoms lie at a mean of 3.36 Å. Either the calculation or the measurement may be at fault, since published coordinates are often much less sure than the cell."], "notes_on_the_results": {"notes": ["Relaxed Na₂SrGeS₄: space group R3c, 48 atoms in the primitive cell, 23.17 Å³ per atom, 3.00 g/cm³", "Neighbours: Na1 has 6 S at 2.82 to 2.97 Å [NaS₆ octahedron, angles 78 to 101°]. Na2 has 6 S at 2.80 to 3.28 Å. Sr has 7 S at 2.98 to 3.21 Å. Ge has 4 S (2 at 2.23, 1 at 2.24 and 1 at 2.26 Å) [GeS₄ tetrahedron, angles 103 to 114°]. S1 has 1 Ge at 2.26 Å, 5 Na at 2.87 to 3.28 Å and 1 Sr at 3.21 Å. S2 has 1 Ge at 2.23 Å and 3 Sr (1 at 2.98, 1 at 3.00 and 1 at 3.03 Å). S3 has 1 Ge at 2.23 Å, 4 Na at 2.82 to 3.16 Å and 1 Sr at 3.15 Å. S4 has 1 Ge at 2.24 Å, 3 Na (1 at 2.80, 1 at 2.82 and 1 at 2.97 Å) and 2 Sr at 3.11 and 3.12 Å. The shortest Na–Na distance is 3.36 Å, Na–Ge 3.41 Å, Na–Sr 3.65 Å and Sr–Ge 3.65 Å.", "DFT ends in this structure both from the starting structure and from a learned potential's guess.", "Formation energy: −1.258 eV per atom, from bcc Na (space group Im-3m), fcc Sr (space group Fm-3m), Ge (space group Fd-3m) and orthorhombic S₈ (space group Fddd).", "Magnetism: no moments survive from a start with parallel spins.", "Band gap (rev-vdW-DF2): 2.49 eV, direct, at Γ."]}, "run_times": {"this_calculation": ["The learned potential PET-MAD, first guess at the structure, which DFT may not use (48 atoms): 16 s on 4 vCPUs (Intel Xeon).", "VASP, rev-vdW-DF2 single point, 3 runs (48 atoms): from 3.1 min (5 k-points, spin-polarised, light settings) to 12 min (20 k-points) on 32 vCPUs (AMD EPYC), summing to 19 min.", "The learned potential PET-OMat, finite-difference Hessian to precondition DFT's relaxation, 2 runs (48 atoms): 14 to 17 s each on 4 vCPUs (Intel Xeon).", "VASP, rev-vdW-DF2 relaxation, 2 runs (48 atoms): 12 min (5 k-points, 6 steps) and 13 min (4 k-points, 5 steps) on 32 vCPUs (AMD EPYC).", "VASP, rev-vdW-DF2 single point with band energies (48 atoms, 8 k-points, bands at 29 k-points): 18 min on 32 vCPUs (AMD EPYC).", "Together these used 33 vCPU-hours."]}}